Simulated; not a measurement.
{"formula": "Sr4AsPCl2", "space_group": "P2/m", "property": "electric field gradients and quadrupole couplings", "method": {"name": "r²SCAN+rVV10", "program": "dft", "known_error": "In our tests on 74 crystals, 83 quadrupole couplings of various elements lay typically 10% from the measured ones, and within 25% four times in five, though small ones can be far off."}, "notes": ["The gradients are for atoms at rest. Vzz is the tensor's principal value of largest size. A coupling is the size of eQVzz/h, for the isotope's tabulated quadrupole moment Q (Stone, IAEA, INDC(NDS)-0833, 2021). A site's number counts its element's sites in the structure's order.", "The remaining notes are on the crystal's structure and ground state.", "The gap in r²SCAN+rVV10 is typically 20 to 30% too narrow, by our tests."], "values": {"sites": {"Sr1": {"Vzz_1e21_V_per_m2": 4.21, "asymmetry": 0.07, "isotope": "87Sr", "quadrupole_coupling_size_MHz": 31.1, "highest_NQR_line_MHz": 5.18}, "Sr2": {"Vzz_1e21_V_per_m2": 4.25, "asymmetry": 0.06, "isotope": "87Sr", "quadrupole_coupling_size_MHz": 31.3, "highest_NQR_line_MHz": 5.22}, "As": {"Vzz_1e21_V_per_m2": 4.83, "asymmetry": 0.13, "isotope": "75As", "quadrupole_coupling_size_MHz": 36.3, "highest_NQR_line_MHz": 18.2}, "P": {"Vzz_1e21_V_per_m2": 2.03, "asymmetry": 0.13}, "Cl1": {"Vzz_1e21_V_per_m2": -2.47, "asymmetry": 0.15, "Vzz_axis": "at 54° to its shortest bond (to Sr)", "isotope": "35Cl", "quadrupole_coupling_size_MHz": 4.89, "highest_NQR_line_MHz": 2.45}, "Cl2": {"Vzz_1e21_V_per_m2": -2.22, "asymmetry": 0.16, "Vzz_axis": "at 52° to its shortest bond (to Sr)", "isotope": "35Cl", "quadrupole_coupling_size_MHz": 4.39, "highest_NQR_line_MHz": 2.21}}}, "structure": {"cell": {"a": 7.465, "b": 4.451, "c": 7.711, "beta": 110.14}, "sites": [["Sr", "2m", 0.223, 0, 0.7377], ["Sr", "2n", 0.2242, 0.5, 0.2448], ["As", "1a", 0, 0, 0], ["P", "1f", 0, 0.5, 0.5], ["Cl", "1e", 0.5, 0.5, 0], ["Cl", "1g", 0.5, 0, 0.5]], "relaxed_in": "r²SCAN+rVV10", "starting_structure": "a calculated one from the Alexandria database"}, "ground_state": {"method": "r²SCAN+rVV10", "program": "dft", "energy_above_hull_meV_per_atom": 19, "magnetic_order": "none"}, "notes_on_the_results": {"notes": ["By Löwdin's projections, Cl1's p orbital along the axis of Vzz holds 1.83 electrons, and the two across it 1.82 each on average; Cl2's p orbital along the axis of Vzz holds 1.83 electrons, and the two across it 1.82 each on average. These counts move charge from anions to cations, so they compare only between sites with like neighbours, and to about 0.03 electron. In our tests an imbalance of under 0.2 electron followed the gradient poorly."]}, "run_times": {"this_property": ["r²SCAN+rVV10 single point with electric field gradients (8 atoms, 168 k-points): 27 s on 4 vCPUs (AMD EPYC).", "r²SCAN+rVV10 single point (8 atoms, 168 k-points): 34 s on 4 vCPUs (Intel Xeon).", "Together these used 4.1 vCPU-minutes."]}}